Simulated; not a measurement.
{"formula": "K2MgS2", "space_group": "Ibam", "property": "effective masses", "method": {"name": "r²SCAN+rVV10 without spin–orbit coupling or phonons, as the bare bands' conductivity masses, averaged over each edge's carriers at 300 K", "program": "The DFT code and BoltzTraP2 26.3.1", "known_error": "In our tests against HSE06 with spin–orbit coupling, r²SCAN's mean masses were 8% off for the electrons of 12 semiconductors and 13% off for the holes of nine, which were mostly too light."}, "notes": ["A carrier's mass is the harmonic mean over directions.", "The distance to the next band is the least at one k-point, among the states within 0.1 eV of the edge.", "Coordinates of k are in the reciprocal axes of the conventional cell.", "The remaining notes are on the crystal's structure and ground state.", "The gap in r²SCAN+rVV10 is typically 20 to 30% too narrow, by our tests."], "structure": {"cell": {"a": 6.902, "b": 12.542, "c": 6.259}, "sites": [["K", "8j", 0.1518, 0.3519, 0], ["Mg", "4a", 0, 0, 0.25], ["S", "8j", 0.1974, 0.1037, 0]], "relaxed_in": "r²SCAN+rVV10", "starting_structure": "a calculated one, made by putting other elements into a structure from the Materials Project or the Crystallography Open Database and relaxing it with the learned potential PET-OMat"}, "values": {"electron_mass_mₑ": 0.34, "electron_masses_by_direction_mₑ": {"along c": 0.32, "along a": 0.33, "along b": 0.37}, "electron_density_of_states_mass_mₑ": 0.33, "effective_density_of_conduction_states_at_300_K_per_cm3": 4.8e+18, "conduction_bottom_at": "Γ", "distance_to_the_next_conduction_band_eV": 1.44, "hole_mass_mₑ": 2.4, "hole_masses_by_direction_mₑ": {"along c": 1.3, "along b": 2.5, "along a": 15}, "hole_density_of_states_mass_mₑ": 3.6, "effective_density_of_valence_states_at_300_K_per_cm3": 1.7e+20, "valence_top_at": "zone-boundary point k = (0, 1, 0)", "distance_to_the_next_valence_band_eV": 0.24}, "ground_state": {"method": "r²SCAN+rVV10", "program": "dft", "energy_above_hull_meV_per_atom": 0, "magnetic_order": "none"}, "run_times": {"this_property": ["r²SCAN+rVV10 single point with band energies (10 atoms, 32 k-points, bands at 40 k-points): 8 s on 4 vCPUs (Intel Xeon).", "r²SCAN+rVV10 single point with band energies, 5 runs (10 atoms, 32 k-points): from 6 s (bands at 57 k-points) to 12 s (bands at 320 k-points) on 16 vCPUs, summing to 43 s.", "BoltzTraP2, band interpolation and Boltzmann transport (10 atoms, 5 bands, 540 irreducible k-points): 15 s on 4 vCPUs (Intel Xeon).", "Together these used 13 vCPU-minutes."]}}